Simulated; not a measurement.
{"fragment": "SiClN(C(CH3)(NCH3))(CH3)", "formula": "SiC4H9N2Cl", "face": "CoSi(100)", "about": "Part of a network of reactions for the thermal atomic layer deposition of CoSi on itself. The slab was cut from the crystal at rev-vdW-DF2's lattice (a = 4.419 Å), and is 7.5 Å thick, with its lowest 50% of atoms held and Co and Si outermost. In rev-vdW-DF2 it had the lowest surface energy, by only 1 to 3%, of 29 endings of 6 low-index faces that aren't polar, each in its smallest cell, at chemical potentials midway between those of the film's equilibria with its two neighbouring solids. In rev-vdW-DF2's tests of this slab with Cl, CO and an adatom, a finer k-mesh than the energies' moved an energy of adsorption by up to 0.008 eV (0.5%), a wider cell (where the site was the same) by 0.005 eV (0.3%), and more held layers by 0.01 eV (0.7%), where the percentages are of those energies' mean size. The clean slab has no moment in rev-vdW-DF2, but r²SCAN+rVV10 has a magnetic state that is 20 meV an atom lower, which isn't used.", "method": "Plane-wave PAW DFT. rev-vdW-DF2 made the structures and vibrations, from starts that learned potentials proposed, and r²SCAN+rVV10, optB88-vdW and RPBE are single points on those structures. optB88-vdW is close kin to rev-vdW-DF2, so their agreement shows little, and RPBE has no dispersion, so it binds large fragments too weakly. A star marks what is adsorbed. Each fragment is alone in its cell on a clean face, where a film that grows is crowded and rough. Energies are electronic, with no zero-point energy unless they say so. The slab is Co48Si48, with its lowest 48 atoms held, in a cell of 1.17 nm² by 25 Å, with a dipole correction. Its k-mesh is 2×2 shifted for structures and 3×3 for energies, which are extrapolated from a Gaussian smearing of 0.2 eV. Each energy had a search for lower electronic states. rev-vdW-DF2's also tested for a magnet, and the other methods have spin only where it found one. Free molecules and solids were relaxed in rev-vdW-DF2 too, in cells and meshes of their own, and each method has one cutoff for them and the slab. Atoms count as bonded within 1.22 times the sum of their covalent radii plus 0.1 Å, and hollows of different stacking aren't told apart. Wavenumbers are with the slab held still, so by the reduced mass the stretch of a bond to one of its atoms is too low, by up to about half where that atom is much the lighter.", "search": "The learned potential PET-MAD relaxed 112 starts, which were made by docking it at random sites. It then tried 96 changes to the lowest. Another learned potential relaxed 144 more starts. DFT relaxed 5 of the proposed structures.", "known_errors": ["Against 9 binding energies of H, O and small molecules on Ru, Rh and Ir, derived from measurements, the mean absolute error was 0.33 eV (29% of the mean size) in rev-vdW-DF2, 0.49 (43%) in r²SCAN+rVV10, 0.33 (29%) in optB88-vdW and 0.29 (25%) in RPBE. In rev-vdW-DF2, all of them were too strong. RPBE's error is mostly that of NH₃ and two alkanes, which it binds too weakly or not at all. In rev-vdW-DF2, 7 differences between them of over 0.2 eV (0.61 on average) were 25% off, and 100% had the right sign. So rev-vdW-DF2 missed our pass mark (0.2 eV and 25%, with differences under 50% off and 85% right in sign). Trends between faces are barely tested. No measured case had a halogen, a precursor or a large ligand, or was on Mo or a compound.", "A random 75 early fragments were searched again, about three times as hard and from another seed. In rev-vdW-DF2 that found a state over 0.1 eV lower (3% of a mean formation energy) in 6 of them, by at most 0.8 eV. The larger ones among them had had about 50 to 65 starts on PET-MAD, where later ones have 112."], "first_starts_that_became_something_else_on_PET-MAD": {"[CH3][N]1[C]2([CH3])[N]([CH3])[Si]12[Cl]*": 8, "SiN(C(CH3)(NCH3))(CH3)* + Cl*": 3, "cyclo[C(CH3)(NCH3)N(CH3)SiCl]*": 2, "Me-amd* + SiCl*": 1}, "formation_energy_eV": {"reaction": "4 CH4(g) + 2 NH3(g) + SiH4(g) + HCl(g) → SiClN(C(CH3)(NCH3))(CH3)* + 9 H2(g)", "rev-vdW-DF2": 1.22, "r²SCAN+rVV10": 1.54, "optB88-vdW": 1.21, "RPBE": 3.95, "range": "2.74 eV, 138% of their mean size (0.33 eV without RPBE)", "signs": "agree"}, "in_rev-vdW-DF2": {"bonded": "N to 1 Co; N to 1 Si; Si to 2 Co and 2 Si", "bonds_to_the_slab_Å": {"N5–Co(s)": [1.94], "N11–Si(s)": [1.99], "Si16–Co(s)": [2.15, 2.32], "Si16–Si(s)": [2.51, 2.82]}, "own_bonds_Å": {"C1–N5": 1.47, "N5–C6": 1.3, "C6–C7": 1.5, "C6–N11": 1.42, "N11–C12": 1.48, "N11–Si16": 2.05, "Si16–Cl17": 2.12}, "bader_charge_e": -0.24, "bader_charges_e": {"C1": 0.31, "N5": -1.1, "C6": 0.95, "C7": 0.02, "N11": -1.42, "C12": 0.28, "Si16": 1.21, "Cl17": -0.75}, "work_function_eV": {"clean": 4.79, "with_it": 3.74}, "d_band_centre_of_the_bonded_atoms_when_clean_eV": -1.15, "largest_move_of_a_slab_atom_Å": 0.18, "wavenumbers_cm-1": "48 63 92 113 116 127 143 174 184 193 237 239 256 288 300 363 387 428 515 521 573 609 784 937 1001 1010 1077 1099 1102 1105 1137 1247 1352 1379 1392 1407 1418 1433 1434 1452 1464 1572 2922 2940 2954 2994 3008 3017 3027 3039 3083", "poses_and_their_eV_above_it_on_the_structures_mesh": [["N to 1 Co; N to 1 Si; Si to 2 Co and 2 Si", 0.0], ["N to 1 Co; N to 1 Si; Si to 2 Co and 2 Si; Cl to 1 Co", 0.08], ["N to 1 Co; Si to 2 Co and 3 Si; Cl to 1 Co", 0.12], ["N to 1 Co; N to 1 Si; Si to 2 Co and 3 Si", 0.14], ["N to 1 Co and 1 Si; Si to 2 Co and 3 Si; Cl to 1 Co", 0.23]], "structure_Å": "C1 0.00 0.00 2.72; H2 0.18 0.66 3.59; H3 0.85 0.10 2.03; H4 -0.05 -1.05 3.05; N5 -1.23 0.38 2.00; C6 -2.27 0.72 2.70; C7 -2.38 0.55 4.19; H8 -3.28 -0.03 4.43; H9 -1.52 0.03 4.60; H10 -2.48 1.53 4.68; N11 -3.35 1.34 2.02; C12 -4.65 1.32 2.73; H13 -4.58 1.82 3.71; H14 -5.37 1.87 2.11; H15 -5.00 0.28 2.85; Si16 -2.85 3.22 1.38; Cl17 -1.89 3.94 3.13; Co(s) -1.21 0.27 0.06; Si(s) -3.42 1.18 0.04; Co(s) -1.90 2.83 -0.70; Si(s) -2.89 5.13 -0.70; Co(s) -4.40 3.54 -0.08"}, "run_times": ["a search for a fragment's poses with the learned potential PET-MAD (113 atoms): 1,084 s on 16 vCPUs (AMD EPYC).", "relaxations with a learned potential, and not DFT (113 atoms): 27 s on one shared H100.", "rev-vdW-DF2 relaxation of a slab, 6 runs (96 to 113 atoms): 26 to 218 s each on 16 vCPUs (AMD EPYC, Intel Xeon).", "rev-vdW-DF2 single point on a slab, with a search for lower electronic states, 4 runs (96 to 113 atoms): 18 to 689 s each on 16 vCPUs (AMD EPYC, Intel Xeon).", "r²SCAN+rVV10 single point on a slab, with a search for lower electronic states, 2 runs (96 to 113 atoms): 173 to 248 s each on 16 vCPUs (AMD EPYC).", "optB88-vdW single point on a slab, with a search for lower electronic states, 2 runs (96 to 113 atoms): 42 to 56 s each on 16 vCPUs (AMD EPYC).", "RPBE single point on a slab, with a search for lower electronic states, 2 runs (96 to 113 atoms): 36 to 53 s each on 16 vCPUs (AMD EPYC).", "rev-vdW-DF2 force constants of an adsorbate by finite differences in the DFT code, 3 runs (113 atoms): 472 to 861 s each on 16 vCPUs (AMD EPYC)."]}